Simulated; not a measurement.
{"material": "amorphous Ti₀.₆Al₀.₄O₁.₃₁N₀.₃₃ on monolayer MoS₂", "family": "amorphous insulators on monolayer channels", "design": {"channel": "MoS2", "host": "Ti", "guest": "Al", "share": 0.4, "nitrogen": 0.2}, "what": "one periodic stack of amorphous Ti₀.₆Al₀.₄O₁.₃₁N₀.₃₃ and monolayer MoS₂, with two interfaces", "formula": "Al19Mo12Ti29H8N17O65S24", "method": "A stack is periodic, with one perfect trigonal prismatic sheet of 12 formula units between the two faces of a film of the insulator. The film was melted and quenched alone by the learned potential PET-MAD, with every mass set to 25 u, and four hydrogens on each face, which extra anions balance (two H₂O in an oxide). Restraints kept it within 21 Å, the anions apart, and each hydrogen on an anion near its face. That potential, with D3's dispersion, laid the sheet on the film and set the stack's height. Then r²SCAN+rVV10 relaxed its atoms for up to about eight steps at Γ, and r²SCAN at one other k-point lined up the sheet and the film's middle by the potentials at their atoms. The insulator's edges are medians over 6 cells of the glass alone, which PET-MAD quenched and r²SCAN relaxed. They are from PBE0 with 1/ε∞ of exact exchange, in one snapshot of PET-MAD's zero-point and 300 K vibrations. The sheet is cut from the 2H crystal, as r²SCAN+rVV10 relaxes that. Its edges are the free sheet's in HSE06, each moved as spin–orbit coupling moves r²SCAN's. The code is our DFT code, but for the crystal, the spin–orbit shifts and the glass's ε∞, which are VASP's.", "check_against_measurements": {"summary": "This method failed its check, against 20 barriers for holes by photoemission on MoS₂ and WS₂ of one or more layers. A change of insulator was 1.31 eV off (root mean square), where 0.5 was allowed and predicting no change gives 1.28. The values were 1.0 eV off, and the worst, one each of TiO₂ and ZnO, 2.5 eV. Three changes of channel on silica were 0.95 eV off, against 0.57. Six conduction edges by internal photoemission were from 0.4 eV too low to 1.4 eV too high. These figures are from before hydrogen was tethered to the anions in the melt. The channel's gap, which the barrier for electrons subtracts, is unchecked, as are the density, the permittivity and the bonds.", "properties": {}}, "caveats": ["The barriers rest on the dipoles of the film's faces, which the potential and the assumed amount of hydrogen set, and the standard errors leave that out. The potential feels no long-range field, and nothing keeps a film unpolarised. So a stack's barriers are for the film's middle, between faces whose own can differ by 2 eV. An insulator that is grown on a sheet may meet it quite differently, and its screening of the sheet's gap isn't included.", "A stack has a gap if r²SCAN gives it over 0.3 eV at its one k-point. The others are averaged in, and the mean is unsound if they are the majority.", "By our own rule, a cell is partly crystallised if its cations' strongest Bragg peak is over half a perfect crystal's. Glassy ones have 0.15 to 0.4 of it, and some lie between.", "The hybrid's gaps of these glasses can miss those of real films by about 2 eV either way. Silica's is 9.9 eV against a measured 8.9 (Afanas'ev and Stesmans, 2000).", "The quick quench leaves defects in some films, such as molecules of water, or silicon with under four anions."], "against_photoemission": "This very pair wasn't compared. In the check's TiO₂ on monolayer MoS₂, the barrier for holes is within 0.1 eV of one group's measured value. In the check's TiO₂ on multilayer MoS₂, the barrier for holes is 2.49 eV above one group's measured value. Those two groups' measurements conflict by about 2.5 eV, once the calculated change with thickness is allowed for. Nitrogen moves the valence edge, and this design may miss by another amount.", "this_stack": {"electron_barrier_ev": 1.026, "hole_barrier_ev": 0.989, "r2scan_gap_at_one_k_point_ev": 2.107}, "mean_of_all_stacks": {"electron_barrier_ev": 0.739, "hole_barrier_ev": 1.278, "percent_with_a_gap": 100.0}, "partly_crystallised": false, "strongest_bragg_peak_of_the_cations": 0.185, "closest_pair_across_without_hydrogen": {"atoms": "S–O", "angstrom": 2.98}, "hydrogens_on_no_anion": 0, "oxygens_with_two_or_more_hydrogens": 0, "quench_ps": 14.4, "structure_from_learned_potential": {"lattice_angstrom": [[11.0, 0.0, 0.0], [-5.5, 9.526, 0.0], [0.0, 0.0, 24.623]], "sites_fractional": [["Mo", 0.1686, 0.6557, 0.058], ["S", 0.8348, 0.3219, 0.9959], ["S", 0.8344, 0.3228, 0.1224], ["Mo", 0.3352, 0.9893, 0.0586], ["S", 0.0006, 0.6556, 0.9952], ["S", 0.0025, 0.6544, 0.1202], ["Mo", 0.1677, 0.1556, 0.06], ["S", 0.8344, 0.823, 0.9963], ["S", 0.8359, 0.823, 0.1228], ["Mo", 0.3345, 0.489, 0.06], ["S", 0.0018, 0.1556, 0.9967], ["S", 0.0009, 0.1565, 0.1228], ["Mo", 0.502, 0.8231, 0.0589], ["S", 0.1677, 0.4879, 0.9966], ["S", 0.1674, 0.4905, 0.1224], ["Mo", 0.5018, 0.3227, 0.0602], ["S", 0.1678, 0.9901, 0.9959], ["S", 0.1683, 0.9875, 0.122], ["Mo", 0.6683, 0.6562, 0.0598], ["S", 0.3354, 0.3218, 0.9975], ["S", 0.3347, 0.3229, 0.1234], ["Mo", 0.8353, 0.9896, 0.0598], ["S", 0.5008, 0.6553, 0.9968], ["S", 0.5016, 0.6576, 0.1229], ["Mo", 0.6685, 0.1563, 0.0593], ["S", 0.3358, 0.8233, 0.9951], ["S", 0.3351, 0.8219, 0.1209], ["Mo", 0.8343, 0.488, 0.0588], ["S", 0.5024, 0.1577, 0.9962], ["S", 0.5014, 0.1554, 0.1226], ["Mo", 0.0012, 0.8222, 0.0586], ["S", 0.6671, 0.4889, 0.9967], ["S", 0.6695, 0.49, 0.1231], ["Mo", 0.0007, 0.3221, 0.0595], ["S", 0.6696, 0.9901, 0.9962], ["S", 0.6677, 0.9897, 0.1225], ["O", 0.3175, 0.5719, 0.5131], ["O", 0.134, 0.8486, 0.5334], ["Ti", 0.8245, 0.1665, 0.3028], ["Ti", 0.3814, 0.794, 0.7934], ["O", 0.4162, 0.9728, 0.789], ["Al", 0.815, 0.412, 0.3223], ["Al", 0.6485, 0.8121, 0.2936], ["O", 0.6468, 0.6706, 0.2546], ["N", 0.3068, 0.3438, 0.578], ["Al", 0.6423, 0.1587, 0.4089], ["O", 0.9494, 0.0182, 0.5718], ["N", 0.6058, 0.2993, 0.742], ["O", 0.3504, 0.9053, 0.3369], ["O", 0.869, 0.8785, 0.2919], ["N", 0.8707, 0.8385, 0.4954], ["Al", 0.9217, 0.4521, 0.4486], ["O", 0.9518, 0.7687, 0.3912], ["Ti", 0.9886, 0.223, 0.7206], ["O", 0.5499, 0.7468, 0.4507], ["O", 0.6573, 0.2591, 0.3482], ["Ti", 0.1067, 0.1788, 0.6014], ["Ti", 0.0805, 0.4876, 0.778], ["N", 0.8698, 0.6753, 0.5763], ["N", 0.8427, 0.497, 0.6573], ["Ti", 0.9215, 0.1862, 0.4282], ["Ti", 0.2844, 0.5891, 0.3154], ["N", 0.0882, 0.5908, 0.5899], ["O", 0.1022, 0.5323, 0.4657], ["Ti", 0.4271, 0.3511, 0.5159], ["N", 0.1629, 0.1244, 0.2426], ["O", 0.5668, 0.0409, 0.6859], ["Ti", 0.2493, 0.4799, 0.5792], ["Ti", 0.1342, 0.0105, 0.6895], ["O", 0.8247, 0.8822, 0.8099], ["O", 0.5083, 0.1081, 0.2624], ["O", 0.8346, 0.0555, 0.7325], ["O", 0.7498, 0.0656, 0.588], ["O", 0.9293, 0.2717, 0.3649], ["Ti", 0.251, 0.6601, 0.6748], ["O", 0.687, 0.5826, 0.4311], ["Ti", 0.7896, 0.6366, 0.5051], ["O", 0.7926, 0.3344, 0.5672], ["O", 0.0609, 0.3325, 0.5914], ["O", 0.0858, 0.2907, 0.459], ["N", 0.3639, 0.6261, 0.624], ["N", 0.7914, 0.2624, 0.4576], ["O", 0.1239, 0.489, 0.7032], ["O", 0.5352, 0.0695, 0.528], ["Al", 0.6964, 0.4864, 0.6057], ["O", 0.48, 0.4859, 0.3518], ["Ti", 0.7251, 0.9022, 0.4156], ["O", 0.8452, 0.3221, 0.2705], ["O", 0.6668, 0.98, 0.2765], ["Ti", 0.7241, 0.0473, 0.6682], ["Ti", 0.993, 0.6713, 0.6374], ["Ti", 0.4635, 0.9316, 0.2769], ["Al", 0.3696, 0.0077, 0.4904], ["N", 0.0747, 0.3138, 0.7879], ["O", 0.205, 0.6523, 0.8132], ["O", 0.6742, 0.8594, 0.6638], ["O", 0.1584, 0.7565, 0.6803], ["Ti", 0.9993, 0.8725, 0.5686], ["O", 0.3342, 0.8165, 0.5037], ["Al", 0.5753, 0.5107, 0.2918], ["O", 0.6018, 0.7916, 0.5549], ["N", 0.382, 0.4171, 0.4493], ["O", 0.3984, 0.1952, 0.3632], ["O", 0.2951, 0.8497, 0.2381], ["O", 0.4649, 0.0502, 0.4257], ["O", 0.3577, 0.3019, 0.7993], ["O", 0.8879, 0.4966, 0.3843], ["Ti", 0.0096, 0.908, 0.437], ["Ti", 0.7146, 0.1627, 0.53], ["Al", 0.8278, 0.711, 0.2687], ["N", 0.8572, 0.2632, 0.6792], ["N", 0.3336, 0.1016, 0.6932], ["Ti", 0.6455, 0.7154, 0.8229], ["O", 0.0038, 0.8531, 0.6464], ["Al", 0.2698, 0.2986, 0.2757], ["Ti", 0.0314, 0.0389, 0.3178], ["N", 0.0949, 0.1665, 0.6763], ["Al", 0.7782, 0.9425, 0.544], ["O", 0.4575, 0.3377, 0.2688], ["O", 0.6326, 0.5921, 0.6346], ["O", 0.2704, 0.4091, 0.8849], ["N", 0.9968, 0.7462, 0.2383], ["Ti", 0.4775, 0.1031, 0.7322], ["O", 0.6598, 0.7629, 0.3627], ["O", 0.3812, 0.1779, 0.5049], ["Al", 0.4559, 0.7519, 0.5086], ["O", 0.9071, 0.4557, 0.7722], ["Al", 0.5083, 0.2282, 0.3066], ["N", 0.7556, 0.5442, 0.3088], ["Al", 0.2279, 0.4682, 0.4509], ["O", 0.629, 0.6304, 0.8872], ["Al", 0.0103, 0.9332, 0.8227], ["Al", 0.3121, 0.0137, 0.3811], ["O", 0.4558, 0.7444, 0.2938], ["Ti", 0.5654, 0.7039, 0.6271], ["O", 0.1988, 0.2396, 0.3424], ["Al", 0.7883, 0.3746, 0.718], ["Al", 0.3496, 0.3209, 0.3844], ["O", 0.3889, 0.7422, 0.7249], ["O", 0.0022, 0.7991, 0.8605], ["O", 0.2725, 0.4569, 0.2689], ["Ti", 0.9278, 0.3876, 0.6173], ["O", 0.6226, 0.4826, 0.5341], ["O", 0.2896, 0.5541, 0.3863], ["O", 0.0748, 0.9585, 0.7562], ["O", 0.9617, 0.1417, 0.2811], ["O", 0.14, 0.6334, 0.3091], ["O", 0.5504, 0.31, 0.6148], ["O", 0.2076, 0.9701, 0.4403], ["O", 0.5214, 0.7759, 0.8252], ["Ti", 0.5007, 0.3951, 0.7521], ["O", 0.6012, 0.582, 0.7731], ["O", 0.0919, 0.0977, 0.8544], ["O", 0.9255, 0.5928, 0.4862], ["O", 0.4112, 0.3864, 0.6899], ["Al", 0.5312, 0.593, 0.4131], ["N", 0.935, 0.0123, 0.3983], ["Ti", 0.1716, 0.8057, 0.2919], ["Ti", 0.3812, 0.2509, 0.6398], ["O", 0.1995, 0.0788, 0.6019], ["O", 0.6979, 0.0363, 0.3834], ["Al", 0.8092, 0.604, 0.3811], ["Ti", 0.1958, 0.2738, 0.8321], ["O", 0.7685, 0.0262, 0.4839], ["O", 0.1541, 0.9577, 0.3287], ["Ti", 0.1295, 0.6765, 0.5206], ["H", 0.0332, 0.8249, 0.2101], ["H", 0.2216, 0.0831, 0.2287], ["H", 0.992, 0.663, 0.2179], ["H", 0.1007, 0.121, 0.2114], ["H", 0.0289, 0.7345, 0.8466], ["H", 0.5367, 0.5567, 0.8979], ["H", 0.2245, 0.4326, 0.9128], ["H", 0.8218, 0.9446, 0.7808]]}, "structure_after_r2scan": {"lattice_angstrom": [[11.0, 0.0, 0.0], [-5.5, 9.526, 0.0], [0.0, 0.0, 24.623]], "sites_fractional": [["Mo", 0.1378, 0.6093, 0.0575], ["S", 0.8039, 0.2751, 0.9948], ["S", 0.8036, 0.2757, 0.1219], ["Mo", 0.3047, 0.9425, 0.0576], ["S", 0.9704, 0.6092, 0.9942], ["S", 0.9711, 0.608, 0.1205], ["Mo", 0.1379, 0.1098, 0.0584], ["S", 0.8043, 0.7764, 0.995], ["S", 0.8053, 0.7758, 0.122], ["Mo", 0.3044, 0.4425, 0.0586], ["S", 0.9707, 0.1089, 0.9951], ["S", 0.971, 0.1096, 0.1221], ["Mo", 0.471, 0.7758, 0.0582], ["S", 0.1368, 0.4416, 0.9953], ["S", 0.1374, 0.4431, 0.1218], ["Mo", 0.4713, 0.276, 0.0585], ["S", 0.1376, 0.9434, 0.9944], ["S", 0.1387, 0.9428, 0.1209], ["Mo", 0.6381, 0.6095, 0.0586], ["S", 0.3048, 0.2758, 0.9951], ["S", 0.3054, 0.2769, 0.1217], ["Mo", 0.8045, 0.9425, 0.0588], ["S", 0.4708, 0.6089, 0.9956], ["S", 0.471, 0.6094, 0.1221], ["Mo", 0.6375, 0.1091, 0.0584], ["S", 0.3051, 0.7761, 0.994], ["S", 0.3037, 0.775, 0.1206], ["Mo", 0.8038, 0.4418, 0.0579], ["S", 0.4716, 0.1099, 0.9947], ["S", 0.4703, 0.1084, 0.1217], ["Mo", 0.9711, 0.776, 0.0578], ["S", 0.6372, 0.4428, 0.9949], ["S", 0.6383, 0.4426, 0.1221], ["Mo", 0.9702, 0.2754, 0.0586], ["S", 0.6383, 0.9425, 0.995], ["S", 0.6368, 0.9422, 0.1222], ["O", 0.3262, 0.5834, 0.5136], ["O", 0.1202, 0.8541, 0.5265], ["Ti", 0.8453, 0.1803, 0.3028], ["Ti", 0.3915, 0.8105, 0.7941], ["O", 0.4196, 0.9862, 0.7898], ["Al", 0.8296, 0.4211, 0.3206], ["Al", 0.6688, 0.8275, 0.2995], ["O", 0.6614, 0.6855, 0.2575], ["N", 0.305, 0.3529, 0.5771], ["Al", 0.6593, 0.1611, 0.4066], ["O", 0.941, 0.0186, 0.5728], ["N", 0.6084, 0.316, 0.7425], ["O", 0.3681, 0.9186, 0.3346], ["O", 0.8802, 0.8889, 0.2959], ["N", 0.8688, 0.839, 0.4859], ["Al", 0.9325, 0.4619, 0.4476], ["O", 0.966, 0.7754, 0.3872], ["Ti", 0.9963, 0.2439, 0.7224], ["O", 0.5613, 0.7532, 0.4545], ["O", 0.675, 0.2614, 0.3453], ["Ti", 0.1034, 0.1869, 0.6005], ["Ti", 0.0868, 0.4999, 0.7825], ["N", 0.8638, 0.6859, 0.5754], ["N", 0.8429, 0.5114, 0.6572], ["Ti", 0.9356, 0.1941, 0.4279], ["Ti", 0.3012, 0.6025, 0.315], ["N", 0.0846, 0.6005, 0.5875], ["O", 0.1131, 0.5475, 0.465], ["Ti", 0.4284, 0.3608, 0.5157], ["N", 0.1776, 0.1327, 0.2419], ["O", 0.5675, 0.0564, 0.6884], ["Ti", 0.2488, 0.4903, 0.5786], ["Ti", 0.1344, 0.0237, 0.6895], ["O", 0.8277, 0.9005, 0.8119], ["O", 0.5233, 0.1195, 0.2599], ["O", 0.8363, 0.0786, 0.7356], ["O", 0.7625, 0.106, 0.5919], ["O", 0.9479, 0.2821, 0.3649], ["Ti", 0.2582, 0.665, 0.6809], ["O", 0.6935, 0.5801, 0.4291], ["Ti", 0.7892, 0.6417, 0.5023], ["O", 0.7949, 0.3573, 0.563], ["O", 0.0594, 0.343, 0.5899], ["O", 0.0954, 0.3055, 0.4611], ["N", 0.3605, 0.6344, 0.6254], ["N", 0.8036, 0.2718, 0.456], ["O", 0.1346, 0.4921, 0.7094], ["O", 0.545, 0.0828, 0.5261], ["Al", 0.6978, 0.5088, 0.6057], ["O", 0.4902, 0.4985, 0.351], ["Ti", 0.7493, 0.906, 0.4264], ["O", 0.8681, 0.3361, 0.2695], ["O", 0.6841, 0.9938, 0.2805], ["Ti", 0.7313, 0.074, 0.6725], ["Ti", 0.9994, 0.6811, 0.6378], ["Ti", 0.481, 0.9441, 0.2752], ["Al", 0.3845, 0.0224, 0.4866], ["N", 0.0791, 0.3246, 0.7923], ["O", 0.2161, 0.6697, 0.8139], ["O", 0.6998, 0.8933, 0.6563], ["O", 0.1545, 0.75, 0.6846], ["Ti", 0.9917, 0.8766, 0.5673], ["O", 0.3383, 0.8296, 0.5038], ["Al", 0.5854, 0.5213, 0.2912], ["O", 0.5947, 0.8113, 0.5594], ["N", 0.3899, 0.428, 0.4483], ["O", 0.4175, 0.2093, 0.3622], ["O", 0.3127, 0.8592, 0.236], ["O", 0.4817, 0.0594, 0.4229], ["O", 0.3615, 0.3116, 0.7984], ["O", 0.9, 0.5034, 0.3829], ["Ti", 0.0253, 0.9091, 0.4367], ["Ti", 0.7241, 0.1837, 0.5275], ["Al", 0.8411, 0.7234, 0.2712], ["N", 0.8639, 0.2847, 0.6805], ["N", 0.3337, 0.1155, 0.6926], ["Ti", 0.6512, 0.7287, 0.8248], ["O", 0.0163, 0.8632, 0.6446], ["Al", 0.2807, 0.3073, 0.2749], ["Ti", 0.0478, 0.0499, 0.3212], ["N", 0.0929, 0.1784, 0.676], ["Al", 0.7656, 0.9655, 0.5572], ["O", 0.4695, 0.3478, 0.2681], ["O", 0.6287, 0.6119, 0.6345], ["O", 0.2829, 0.4236, 0.8859], ["N", 0.0087, 0.7593, 0.2385], ["Ti", 0.4774, 0.1196, 0.7334], ["O", 0.6753, 0.7725, 0.3684], ["O", 0.3901, 0.1895, 0.5035], ["Al", 0.4597, 0.7641, 0.5085], ["O", 0.915, 0.4699, 0.7728], ["Al", 0.5254, 0.2402, 0.3048], ["N", 0.7653, 0.5498, 0.3077], ["Al", 0.2395, 0.4812, 0.4508], ["O", 0.6239, 0.6323, 0.8869], ["Al", 0.0109, 0.9458, 0.8229], ["Al", 0.3294, 0.0262, 0.3788], ["O", 0.4737, 0.7581, 0.2959], ["Ti", 0.5642, 0.7257, 0.6318], ["O", 0.2131, 0.2483, 0.3421], ["Al", 0.7939, 0.3931, 0.7186], ["Al", 0.3643, 0.3324, 0.3837], ["O", 0.4078, 0.7602, 0.7254], ["O", 0.9877, 0.8024, 0.8591], ["O", 0.2853, 0.4673, 0.2691], ["Ti", 0.9254, 0.3973, 0.6136], ["O", 0.6197, 0.4981, 0.5336], ["O", 0.2995, 0.5671, 0.386], ["O", 0.0755, 0.971, 0.7564], ["O", 0.98, 0.1513, 0.2814], ["O", 0.1567, 0.6479, 0.3082], ["O", 0.5518, 0.3309, 0.6144], ["O", 0.2272, 0.9793, 0.4384], ["O", 0.5304, 0.7933, 0.8278], ["Ti", 0.5039, 0.4124, 0.7518], ["O", 0.6033, 0.6017, 0.7718], ["O", 0.1, 0.1087, 0.856], ["O", 0.9269, 0.5973, 0.4853], ["O", 0.4106, 0.4027, 0.6904], ["Al", 0.5445, 0.6061, 0.4125], ["N", 0.9607, 0.0251, 0.4], ["Ti", 0.1889, 0.8184, 0.2898], ["Ti", 0.3826, 0.2692, 0.64], ["O", 0.1989, 0.0927, 0.6014], ["O", 0.7257, 0.0443, 0.3891], ["Al", 0.8212, 0.6104, 0.3805], ["Ti", 0.2036, 0.2847, 0.834], ["O", 0.7755, 0.0339, 0.4904], ["O", 0.172, 0.9694, 0.3281], ["Ti", 0.132, 0.6891, 0.5182], ["H", 0.0435, 0.8389, 0.2107], ["H", 0.2373, 0.0936, 0.227], ["H", 0.0016, 0.6761, 0.2173], ["H", 0.1083, 0.1233, 0.2127], ["H", 0.0353, 0.7524, 0.8497], ["H", 0.5281, 0.5618, 0.8962], ["H", 0.2325, 0.445, 0.9128], ["H", 0.8224, 0.9651, 0.7847]]}, "definitions": "The barrier for holes is the channel's valence edge less the insulator's, and that for electrons is the insulator's conduction edge less the channel's. By our own rule, the glass's valence edge passes over one filled level for every 20 anions, which in oxides usually puts it 0.2 to 0.7 eV under the highest, and with nitrogen can put it further. Its conduction edge passes over up to as many empty levels that are spread over fewer than ten atoms.", "run_times": ["r²SCAN and HSE06 on the channel in our DFT code, 2 runs (3 to 12 atoms): 8 to 30 s each on 16 vCPUs (AMD EPYC, Intel Xeon).", "melt, quench and vibrations of the glass with PET-MAD, 6 runs (113 atoms): 2,168 to 2,522 s each on 4 vCPUs (AMD EPYC).", "r²SCAN relaxation of the glass in our DFT code, 6 runs (113 atoms): 167 to 405 s each on 16 vCPUs (AMD EPYC).", "levels of the glass in our DFT code, once with HSE06 and twice with dielectric-dependent PBE0, 6 runs (113 atoms): 257 to 514 s each on 16 vCPUs (AMD EPYC).", "melt and quench of the film with PET-MAD, 16 runs (138 atoms): 1,453 to 4,272 s each on 4 vCPUs (AMD EPYC, Intel Xeon).", "relaxation of the sheet on the film with PET-MAD and D3, 16 runs (174 atoms): 277 to 660 s each on 4 vCPUs (AMD EPYC, Intel Xeon).", "r²SCAN+rVV10 relaxation of the stack in our DFT code, 16 runs (174 atoms): 69 to 223 s each on 16 vCPUs (AMD EPYC, Intel Xeon)."]}